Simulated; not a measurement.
{"formula": "CuPtO4", "space_group": "P2_1/c", "property": "Bader charges", "method": {"name": "r²SCAN+U (U = 3 eV on Cu), with Bader's analysis of the density", "program": "our DFT code", "known_error": "In our tests on over 100 crystals, our DFT code's and VASP's mean charges of an element differed by 0.01 e in the median, and by about 0.3 e at most, in perchlorates, where our DFT code's match a calculation with all the electrons."}, "notes": ["A Bader charge is not an oxidation state: in a salt it's usually smaller, and in an alloy it also counts how the atoms share the space.", "Our own script averages the atoms' charges, and gives any maximum of the density on a bond between two like atoms of a non-metal or metalloid to those atoms.", "Electrons between the atoms, as in an electride, count as an atom's unless the density has a maximum there.", "The values leave out spin–orbit coupling.", "The remaining notes are on the crystal's structure and ground state.", "The magnetic orders were compared without spin–orbit coupling, which is strong on Pt, and can change which is lowest.", "r²SCAN+U can choose the wrong magnetic order, or give one to a crystal that really has none."], "caution": "The crystal's structure or ground state is in some doubt; see the notes after the results.", "values": {"mean_charges_e": {"Cu": 1.43, "Pt": 1.88, "O": -0.83}, "mean_basin_volumes_Å3": {"Cu": 7.9, "Pt": 11.6, "O": 10.6}}, "structure": {"cell": {"a": 5.552, "b": 4.368, "c": 5.539, "beta": 113.09}, "sites": [["Cu", "2a", 0, 0, 0], ["Pt", "2d", 0.5, 0, 0.5], ["O", "4e", 0.1745, 0.224, 0.3343], ["O", "4e", 0.3265, 0.7429, 0.6748]], "relaxed_in": "r²SCAN+U (U = 3 eV on Cu)", "starting_structure": "a calculated one from the Alexandria database"}, "ground_state": {"method": "r²SCAN+U", "program": "our DFT code", "energy_above_hull_meV_per_atom": 112, "magnetic_order": "ferromagnetic"}, "notes_on_the_results": {"notes": ["The remaining notes are on the crystal's structure and ground state.", "The crystal comes out as a metal with its U, which suits insulators: a U favours moments, and an order of charges or orbitals that would open a gap can be missed."]}, "run_times": {"this_property": ["Our DFT code, r²SCAN+U single point with Bader charges (12 atoms, 720 k-points, spin-polarised): 59 s on 16 vCPUs (AMD EPYC)."]}}